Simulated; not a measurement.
{"formula": "SbSBr", "space_group": "Pnma", "property": "the band gap in LAK, TASK, mTASK or HLE17, semilocal stand-ins for a hybrid", "method": {"name": "a meta-GGA made for gaps, starting from the crystal as relaxed in r²SCAN+rVV10", "program": "VASP 6.6.1", "settings": {"functional": "TASK"}, "run_in": "TASK", "in_general": "Each meta-GGA is self-consistent on the ground state's structure and magnetic order, without spin–orbit coupling. Against measured gaps, our mean signed errors for s–p semiconductors and for insulators over 4.5 eV were: TASK +0.1 and −0.5 eV, mTASK +0.4 and +0.5, LAK −0.2 and −2.4, HLE17 −0.3 and −1.7, and r²SCAN −0.6 and −2.5. All were low for oxides with empty d shells, and TASK averaged −0.7 in oxides and fluorides. VASP gives the levels, and our own scripts find the band edges. Any check in GPAW calls Libxc through a wrapper of our own for LAK and HLE17, and makes some of its PAW files afresh."}, "values": {"band_gap_in_TASK_in_eV": 2.57, "excess_of_the_least_direct_gap_over_the_band_gap_in_TASK_in_eV": 0.13}, "structure": {"cell": {"a": 8.332, "b": 3.948, "c": 9.774}, "sites": [["Sb", "4c", 0.1199, 0.25, 0.1331], ["S", "4c", 0.339, 0.25, 0.4531], ["Br", "4c", 0.0129, 0.25, 0.6762]], "relaxed_in": "r²SCAN+rVV10", "starting_structure": "a measured one from the Crystallography Open Database"}, "notes_on_the_results": {"notes": ["Band gap in TASK, by VASP, on the structure that r²SCAN+rVV10 gave: 2.57 eV, indirect, from a point near k = (0, 0.2, 0) to a point near k = (0.25, 0, 0.33). The least direct gap is 2.70 eV, at a point near k = (0.2, 0, 0.33). Here k is in the reciprocal axes of the conventional cell.", "Band gap in r²SCAN+rVV10 itself, by our DFT code in the ground state: 1.96 eV, indirect, from a point near k = (0, 0.22, 0) to a point near k = (0.25, 0, 0.33)."]}, "run_times": {"this_calculation": ["VASP, TASK ground state and band-edge search (12 atoms, 36 k-points): 4.3 min on 16 vCPUs (AMD EPYC)."]}}